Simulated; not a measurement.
{"formula": "LaScIn2", "space_group": "Fm-3m", "property": "relaxed structure and formation energy", "method": {"name": "r²SCAN", "program": "dft", "known_error": "On alloys and other crystals with few anions or none in our tests, it missed measured formation enthalpies by 0.05 eV per atom and volumes by 1.5% on average. Its competing phases and elements may have used any of our builds. Put on one zero, their energies agreed within 0.13 meV per atom in nine of ten, but about one magnetic run in fifty ended in another state."}, "notes": ["A learned potential took the relaxation's first steps, and DFT finished it. No distortion of lower symmetry was looked for, except any that an order of spins or orbitals brings, so the crystal may be unstable against one.", "The hull is built from a list of measured and predicted phases of these elements, in the same method. Most of those were relaxed by a learned potential and then loosely by DFT, which in a few left the potential's cell as it was.", "In our tests the cohesive energies of 22 transition metals missed by 0.4 eV per atom on average, and a compound carries its elements' errors in proportion.", "The states at the Fermi level are averaged over about 0.1 eV.", "The formation energy is relative to double hcp La, hcp Sc (ferromagnetic in r²SCAN, unlike the real metal; the moments lower that metal by about 40 meV per Sc atom) and tetragonal In."], "structure": {"cell": {"a": 7.539}, "sites": [["La", "4a", 0, 0, 0], ["Sc", "4b", 0.5, 0.5, 0.5], ["In", "8c", 0.25, 0.25, 0.25]], "relaxed_in": "r²SCAN", "before_relaxation": {"source": "a calculated one from the Alexandria database", "space_group": "Fm-3m", "cell": {"a": 7.542}, "sites": [["La", "4a", 0, 0, 0], ["Sc", "4b", 0.5, 0.5, 0.5], ["In", "8c", 0.25, 0.25, 0.25]]}}, "values": {"formation_energy_eV_per_atom": -0.537, "energy_above_hull_meV_per_atom": 71, "cohesive_energy_eV_per_atom": 3.73, "band_gap_eV": 0.0, "states_at_fermi_level_per_eV_per_atom": 0.55, "unenhanced_sommerfeld_coefficient_mJ_per_K2_per_mol_of_atoms": 1.3, "density_g_per_cm3": 6.41, "volume_Å3_per_atom": 26.78, "magnetic_order": "none", "dimensions_of_bonding": 3, "is_polar": false, "nearest_neighbours_Å": {"La–In": 3.26, "Sc–In": 3.26}, "neighbours": {"La": "8 In at 3.26 Å and 6 Sc at 3.77 Å", "Sc": "8 In at 3.26 Å and 6 La at 3.77 Å", "In": "4 La at 3.26 Å and 4 Sc at 3.26 Å"}, "shortest_distances_of_other_pairs_Å": {"In–In": 3.77}, "lowest_mixture_of_other_formulas": [{"formula": "LaIn", "space_group": "I4/mmm", "share_of_atoms": 0.5, "formation_energy_eV_per_atom": -0.66, "structure_is_from": "our own calculations"}, {"formula": "ScIn", "space_group": "P4/mmm", "share_of_atoms": 0.5, "formation_energy_eV_per_atom": -0.556, "structure_is_from": "the Materials Project"}], "energy_above_that_mixture_meV_per_atom": 71}, "notes_on_the_results": {"notes": ["Another structure of this formula, one from Alexandria in space group P4/mmm, lies 42 meV per atom below the crystal. That structure has a formation energy of −0.579 eV per atom and 26.3 Å³ per atom, and is listed with 4 atoms in its primitive cell. On its own mesh of k-points, that structure's gap is zero in r²SCAN.", "No lower state came from starting with parallel or opposed spins."]}, "run_times": {"relaxation_and_ground_state": ["The learned potential PET-MAD, first guess at the structure, which DFT may not use (4 atoms): 7 s on 4 vCPUs (Intel Xeon).", "r²SCAN single point, 9 runs: from 3 s (4 atoms, 432 k-points, light settings) to 13 s (8 atoms, 256 k-points, spin-polarised, light settings) on 4 vCPUs, summing to 67 s.", "r²SCAN relaxation, 2 runs (4 atoms, 4 steps): 10 s (7×7×7 k-mesh) and 22 s (2,000 k-points) on 4 vCPUs (Intel Xeon).", "r²SCAN single point with band energies (4 atoms, 432 k-points, bands at 83 k-points): 6 s on 4 vCPUs (AMD EPYC).", "Together these used 7.5 vCPU-minutes."]}}